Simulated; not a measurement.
{"formula": "C7H6ClNO3S", "space_group": "P2_1/c", "property": "Bader charges", "method": {"name": "r²SCAN+rVV10, with Bader's analysis of the density", "program": "our DFT code", "known_error": "In our tests on over 100 crystals, our DFT code's and VASP's mean charges of an element differed by 0.01 e in the median, and by about 0.3 e at most, in perchlorates, where our DFT code's match a calculation with all the electrons."}, "notes": ["Sites are numbered by element in the order of the structure's list, and are given only where an element's atoms differ by 0.05 e or more.", "A Bader charge is not an oxidation state: in a salt it's usually smaller, and in an alloy it also counts how the atoms share the space.", "Our own script averages the atoms' charges, and gives any maximum of the density on a bond between two like atoms of a non-metal or metalloid to those atoms."], "caution": "The crystal's structure or ground state is in some doubt; see the notes after the results.", "values": {"mean_charges_e": {"C": 0.01, "H": 0.13, "O": -0.78, "N": 0.35, "S": 1.41, "Cl": -0.24}, "charges_of_unlike_sites_e": {"C1": -0.05, "C2": 0.0, "C3": -0.17, "C4": -0.02, "C5": 0.28, "C6": 0.0, "C7": 0.0, "H1": 0.15, "H2": 0.16, "H3": 0.13, "H4": 0.1, "H5": 0.09, "H6": 0.14, "O1": -1.34, "O2": -0.5, "O3": -0.5}, "mean_basin_volumes_Å3": {"C": 10.6, "H": 5.6, "O": 15.8, "N": 6.5, "S": 15.2, "Cl": 30.7}}, "structure": {"cell": {"a": 12.009, "b": 5.458, "c": 14.33, "beta": 116.82}, "sites": [["C", "4e", 0.0503, 0.1176, 0.3738], ["C", "4e", 0.2657, 0.2608, 0.2817], ["C", "4e", 0.2696, 0.1583, 0.3717], ["C", "4e", 0.3273, 0.3514, 0.731], ["C", "4e", 0.3399, 0.5545, 0.9114], ["C", "4e", 0.3959, 0.5646, 0.771], ["C", "4e", 0.4033, 0.6662, 0.8622], ["H", "4e", 0.0156, 0.1165, 0.2891], ["H", "4e", 0.0766, 0.5641, 0.9079], ["H", "4e", 0.2136, 0.0712, 0.7516], ["H", "4e", 0.3206, 0.2282, 0.1595], ["H", "4e", 0.4422, 0.6518, 0.7302], ["H", "4e", 0.4561, 0.6687, 0.3958], ["O", "4e", 0.1427, 0.555, 0.368], ["O", "4e", 0.2894, 0.5706, 0.0478], ["O", "4e", 0.4158, 0.6543, 0.542], ["N", "4e", 0.3488, 0.6655, 0.0063], ["S", "4e", 0.1853, 0.1758, 0.9299], ["Cl", "4e", 0.0679, 0.7401, 0.098]], "relaxed_in": "r²SCAN+rVV10", "starting_structure": "a measured one from the Crystallography Open Database"}, "ground_state": {"method": "r²SCAN+rVV10", "program": "our DFT code", "energy_above_hull_meV_per_atom": 473, "magnetic_order": "none"}, "notes_on_the_results": {"notes": ["The remaining notes are on the crystal's structure and ground state.", "In our tests on crystals of molecules, so narrow a gap in r²SCAN+rVV10 was typically 25 to 40% narrower than HSE06's, which may itself be too narrow."]}, "run_times": {"this_property": ["Our DFT code, r²SCAN+rVV10 single point with Bader charges (76 atoms, 48 k-points): 41 s on 16 vCPUs (Intel Xeon)."]}}